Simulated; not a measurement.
{"material": "CuZn(110) on TiSi₂(001) (C49 structure)", "family": "metal films on silicides and a germanide", "design": {"metal": "CuZn(110)", "substrate": "C49-TiSi2(001)"}, "interface": "CuZn(110) on TiSi₂(001) (C49 structure)", "metal_structure": "caesium chloride", "model": "A clean film on a clean face, at 0 K. It is strained to a common cell with at least six of its atoms to a layer, and never to a smaller one or a multiple of that, even where the two lattices match, so it usually meets the face at many different sites. The work of adhesion is the work to part them, or twice the metal's surface energy if that is less. The contact angle follows from it by the Young–Dupré equation.", "method": "r²SCAN+rVV10 with PAW at 450 eV, in the DFT code. The learned potential PET-MAD searched for the face's reconstruction and the film's placing, and DFT relaxed the lowest that it found, with the ceramic's lower half held and the film's outer layers rigid. There is no dipole correction. Each material's crystal and surface energy, and an insulator's band edges, were calculated once beforehand, and aren't among this design's timed runs.", "check_against_measurements": {"summary": "No measurement of wetting was found for these crystals, so the values are unchecked. On insulating oxides and halides, the same method's changes were 0.73 J/m² off, against 0.84 for predicting none.", "properties": {}}, "warnings": ["The film is perfectly ordered, and none of its elements is let gather at a face. Its contact angle is only formal."], "work_of_adhesion_J_per_m2": 2.6, "work_to_part_J_per_m2": 2.6, "work_to_part_before_sides_relax_J_per_m2": 3.16, "work_to_part_by_PET_MAD_J_per_m2": 2.3, "given_back_as_sides_relax_J_per_m2": {"film": 0.46, "ceramic": 0.1}, "contact_angle_degrees": 52, "metal_surface_energy_J_per_m2": 1.61, "ceramic_surface_energy_mean_of_both_faces_J_per_m2": 1.88, "first_layer_above_highest_ceramic_atom_angstrom": 1.99, "first_layer_to_nearest_ceramic_atom": {"Cu–Ti": {"least_angstrom": 2.68, "mean_angstrom": 2.89, "film_atoms": 4, "film_atoms_near_the_least": 3, "near_means_within_angstrom": 0.35}, "Cu–Si": {"least_angstrom": 2.32, "mean_angstrom": 2.4, "film_atoms": 4, "film_atoms_near_the_least": 4, "near_means_within_angstrom": 0.35}, "Zn–Ti": {"least_angstrom": 2.58, "mean_angstrom": 3.23, "film_atoms": 4, "film_atoms_near_the_least": 1, "near_means_within_angstrom": 0.35}, "Zn–Si": {"least_angstrom": 2.37, "mean_angstrom": 2.75, "film_atoms": 4, "film_atoms_near_the_least": 3, "near_means_within_angstrom": 0.35}}, "in_the_top_angstrom_of_a_cell_of_the_bare_face": "2 Si and 1 Ti", "area_angstrom2": 47.4, "film_principal_strains": [0.0416, -0.047], "angle_as_laid_between_film_shortest_in_plane_bond_and_face_shortest_repeat_degrees": 19.2, "k_mesh": [4, 4, 1], "crystals": ["TiSi₂ is indexed in Cmcm, with a = 3.521 Å, b = 13.469 Å, c = 3.562 Å, as DFT relaxed it. It started from the Materials Project's entry mp-1077503, which PET-MAD relaxed first.", "CuZn is indexed in Pm-3m, with a = 2.906 Å, as DFT relaxed it. It started from the Crystallography Open Database's entry 9008814, which PET-MAD relaxed first."], "structure_relaxed_by_PET_MAD": {"cell_angstrom": [[-6.07, 3.407, 0.0], [-1.781, -6.814, 0.0], [0.0, 0.0, 28.517]], "elements": ["Ti", "Ti", "Si", "Si", "Si", "Si", "Ti", "Ti", "Si", "Si", "Si", "Si", "Ti", "Ti", "Si", "Si", "Si", "Si", "Ti", "Ti", "Si", "Si", "Si", "Si", "Ti", "Ti", "Si", "Si", "Si", "Si", "Ti", "Ti", "Si", "Si", "Si", "Si", "Zn", "Zn", "Zn", "Zn", "Cu", "Cu", "Cu", "Cu", "Zn", "Zn", "Zn", "Zn", "Cu", "Cu", "Cu", "Cu", "Zn", "Zn", "Zn", "Zn", "Cu", "Cu", "Cu", "Cu", "Zn", "Zn", "Zn", "Zn", "Cu", "Cu", "Cu", "Cu"], "positions_angstrom": [[-2.21, -3.063, 5.693], [-1.319, 0.344, 5.693], [-6.806, -1.861, 5.5], [-5.915, 1.546, 5.5], [-3.703, -0.853, 5.622], [-4.594, -4.26, 5.622], [-5.654, -0.342, 7.372], [-6.545, -3.749, 7.372], [-1.193, -1.508, 7.392], [-2.084, -4.915, 7.392], [-4.157, -2.554, 7.321], [-3.267, 0.853, 7.321], [-2.233, -3.056, 9.174], [-1.342, 0.351, 9.174], [-6.643, -1.903, 9.174], [-5.752, 1.504, 9.174], [-3.708, -0.85, 9.174], [-4.599, -4.257, 9.174], [-5.617, -0.348, 10.943], [-6.512, -3.762, 10.927], [-1.216, -1.489, 10.939], [-2.123, -4.921, 10.935], [-4.149, -2.547, 10.928], [-3.244, 0.849, 10.949], [-2.232, -3.053, 12.642], [-1.33, 0.335, 12.713], [-6.663, -1.912, 12.711], [-5.781, 1.518, 12.74], [-3.7, -0.86, 12.767], [-4.602, -4.231, 12.734], [-5.644, -0.37, 14.404], [-6.521, -3.727, 14.463], [-1.188, -1.735, 14.628], [-2.093, -4.785, 14.504], [-4.068, -2.598, 14.534], [-3.247, 0.911, 14.44], [-7.537, -1.262, 16.812], [-6.698, -3.769, 17.074], [-10.481, -5.402, 16.776], [-11.695, -2.995, 16.768], [-10.202, -0.833, 16.396], [-9.16, -3.117, 15.775], [-5.092, -1.85, 16.598], [-8.042, -5.787, 16.656], [-9.792, -2.182, 18.586], [-8.72, -4.658, 18.816], [-10.86, 0.339, 18.814], [-7.648, -7.288, 18.741], [-8.377, -0.02, 18.838], [-7.346, -2.514, 19.009], [-11.254, -4.323, 18.901], [-6.24, -5.236, 18.946], [-7.476, -1.161, 20.962], [-6.404, -3.716, 20.962], [-10.33, -5.42, 20.962], [-11.402, -2.864, 20.962], [-9.975, -0.735, 20.962], [-8.903, -3.29, 20.962], [-4.977, -1.587, 20.962], [-7.831, -5.845, 20.962], [-9.439, -2.013, 23.017], [-8.367, -4.568, 23.017], [-10.511, 0.543, 23.017], [-7.295, -7.123, 23.017], [-8.012, 0.117, 23.017], [-6.94, -2.438, 23.017], [-10.866, -4.142, 23.017], [-5.868, -4.994, 23.017]]}, "structure_relaxed_by_DFT": {"cell_angstrom": [[-6.07, 3.407, 0.0], [-1.781, -6.814, 0.0], [0.0, 0.0, 28.517]], "elements": ["Ti", "Ti", "Si", "Si", "Si", "Si", "Ti", "Ti", "Si", "Si", "Si", "Si", "Ti", "Ti", "Si", "Si", "Si", "Si", "Ti", "Ti", "Si", "Si", "Si", "Si", "Ti", "Ti", "Si", "Si", "Si", "Si", "Ti", "Ti", "Si", "Si", "Si", "Si", "Zn", "Zn", "Zn", "Zn", "Cu", "Cu", "Cu", "Cu", "Zn", "Zn", "Zn", "Zn", "Cu", "Cu", "Cu", "Cu", "Zn", "Zn", "Zn", "Zn", "Cu", "Cu", "Cu", "Cu", "Zn", "Zn", "Zn", "Zn", "Cu", "Cu", "Cu", "Cu"], "positions_angstrom": [[-2.21, -3.063, 5.693], [-1.319, 0.344, 5.693], [-6.806, -1.861, 5.5], [-5.915, 1.546, 5.5], [-3.703, -0.853, 5.622], [-4.594, -4.26, 5.622], [-5.654, -0.342, 7.372], [-6.545, -3.749, 7.372], [-1.193, -1.508, 7.392], [-2.084, -4.915, 7.392], [-4.157, -2.554, 7.321], [-3.267, 0.853, 7.321], [-2.233, -3.056, 9.174], [-1.342, 0.351, 9.174], [-6.643, -1.903, 9.174], [-5.752, 1.504, 9.174], [-3.708, -0.85, 9.174], [-4.599, -4.257, 9.174], [-5.63, -0.352, 10.966], [-6.519, -3.756, 10.957], [-1.201, -1.496, 10.948], [-2.107, -4.925, 10.947], [-4.145, -2.549, 10.944], [-3.243, 0.846, 10.962], [-2.22, -3.049, 12.68], [-1.325, 0.326, 12.751], [-6.693, -1.909, 12.75], [-5.768, 1.516, 12.752], [-3.699, -0.866, 12.796], [-4.597, -4.235, 12.76], [-5.652, -0.365, 14.43], [-6.515, -3.738, 14.494], [-1.15, -1.683, 14.62], [-2.147, -4.786, 14.52], [-4.091, -2.603, 14.554], [-3.239, 0.904, 14.456], [-7.51, -1.263, 16.776], [-6.704, -3.779, 17.069], [-10.469, -5.383, 16.748], [-11.705, -2.972, 16.76], [-10.187, -0.823, 16.446], [-9.164, -3.113, 15.832], [-5.077, -1.849, 16.608], [-8.04, -5.812, 16.659], [-9.791, -2.203, 18.574], [-8.717, -4.662, 18.797], [-10.87, 0.325, 18.8], [-7.646, -7.286, 18.704], [-8.393, -0.019, 18.773], [-7.35, -2.496, 18.968], [-11.261, -4.338, 18.864], [-6.24, -5.241, 18.917], [-7.468, -1.155, 20.907], [-6.396, -3.71, 20.907], [-10.322, -5.414, 20.907], [-11.394, -2.859, 20.907], [-9.967, -0.729, 20.907], [-8.895, -3.284, 20.907], [-4.969, -1.581, 20.907], [-7.823, -5.84, 20.907], [-9.431, -2.007, 22.962], [-8.359, -4.562, 22.962], [-10.503, 0.548, 22.962], [-7.287, -7.117, 22.962], [-8.004, 0.122, 22.962], [-6.932, -2.433, 22.962], [-10.858, -4.136, 22.962], [-5.86, -4.988, 22.962]]}, "run_times": ["search of a film's placings with PET-MAD (68 atoms): 41 s on 16 vCPUs (AMD EPYC).", "r²SCAN+rVV10 relaxation of a slab, 5 runs (32 to 68 atoms): 34 to 223 s each on 16 vCPUs (AMD EPYC, Intel Xeon)."]}